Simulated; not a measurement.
{"formula": "K2PbCeS4", "space_group": "P2/m", "property": "electric field gradients and quadrupole couplings", "method": {"name": "r²SCAN+rVV10", "program": "dft", "known_error": "In our tests on 74 crystals, 83 quadrupole couplings of various elements lay typically 10% from the measured ones, and within 25% four times in five, though small ones can be far off."}, "notes": ["The gradients are for atoms at rest. Vzz is the tensor's principal value of largest size. A coupling is the size of eQVzz/h, for the isotope's tabulated quadrupole moment Q (Stone, IAEA, INDC(NDS)-0833, 2021). A site's number counts its element's sites in the structure's order.", "Spin–orbit coupling is left out, which can move the gradients at and beside Pb and Ce. In our tests it moved some heavy elements' by next to nothing, and Bi's in Bi₂Se₃ by over half.", "We haven't compared a gradient at Pb with measurement, so the known error doesn't cover it.", "The remaining notes are on the crystal's structure and ground state.", "r²SCAN leaves the 4f electron of trivalent Ce at the Fermi level, which can make an insulator a metal. A partly filled 4f shell has several states in r²SCAN, and a calculation can end in one that is up to 0.1 eV per atom above the lowest.", "Without spin–orbit coupling, the gap in r²SCAN+rVV10 of a compound of Pb, Bi or Po can be far wider than the real one, as it is in PbTe and Bi₂Te₃.", "With spin–orbit coupling a gap in r²SCAN+rVV10 is usually too narrow, so it needn't be nearer the real one than the gap without."], "caution": "The crystal's structure or ground state is in some doubt; see the notes after the results.", "values": {"sites": {"K1": {"Vzz_1e21_V_per_m2": -1.04, "asymmetry": 0.55, "Vzz_axis": "at 43° to its shortest bond (to S)", "isotope": "39K", "quadrupole_coupling_size_MHz": 1.52, "highest_NQR_line_MHz": 0.795}, "K2": {"Vzz_1e21_V_per_m2": -1.68, "asymmetry": 0.47, "Vzz_axis": "at 43° to its shortest bond (to S)", "isotope": "39K", "quadrupole_coupling_size_MHz": 2.44, "highest_NQR_line_MHz": 1.26}, "Pb": {"Vzz_1e21_V_per_m2": 3.77, "asymmetry": 0.13}, "Ce": {"Vzz_1e21_V_per_m2": null}, "S1": {"Vzz_1e21_V_per_m2": -2.54, "asymmetry": 0.32, "isotope": "33S", "quadrupole_coupling_size_MHz": 4.26, "highest_NQR_line_MHz": 2.17}, "S2": {"Vzz_1e21_V_per_m2": 1.92, "asymmetry": 0.14, "isotope": "33S", "quadrupole_coupling_size_MHz": 3.23, "highest_NQR_line_MHz": 1.62}}}, "structure": {"cell": {"a": 7.295, "b": 4.18, "c": 7.574, "beta": 108.12}, "sites": [["K", "1a", 0, 0, 0], ["K", "1e", 0.5, 0.5, 0], ["Pb", "1f", 0, 0.5, 0.5], ["Ce", "1g", 0.5, 0, 0.5], ["S", "2m", 0.2623, 0, 0.7106], ["S", "2n", 0.2815, 0.5, 0.2936]], "relaxed_in": "r²SCAN+rVV10", "starting_structure": "a calculated one from the Alexandria database"}, "ground_state": {"method": "r²SCAN+rVV10", "program": "dft", "energy_above_hull_meV_per_atom": 0, "magnetic_order": "none"}, "notes_on_the_results": {"notes": ["In 10²¹ V/m², Vzz comes out as +9.88 (asymmetry 0.77) at Ce. That isn't given as a value, since the f shell may be partly filled, and this calculation can't be relied on for which of its orbitals are filled.", "The remaining notes are on the crystal's structure and ground state.", "Its Ce comes out tetravalent, with no moment, which is doubtful in a compound without N, O, F or Cl: in our tests Ce was trivalent in all 30 such compounds that had a gap and a measured structure, though most of their formulas ask for that. So the real crystal, if it exists, may have moments on Ce, and then a narrower gap or none, whatever the method's usual error."]}, "run_times": {"this_property": ["r²SCAN+rVV10 single point with electric field gradients (8 atoms, 168 k-points): 61 s on 4 vCPUs (Intel Xeon)."]}}